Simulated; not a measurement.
{"title": "A matched pair for the selective deposition of Mo: MoO₂Cl₂, with BuSH as the inhibitor, on Mo(110) and on La₂O₃", "precursor": "MoO₂Cl₂ [dichlorodioxomolybdenum]", "inhibitor": "BuSH [butanethiol]", "co-reactant": "H₂ [hydrogen]", "series": ["Selective deposition: MoO₂Cl₂ [dichlorodioxomolybdenum], after BuSH [butanethiol], on two surfaces. The first is bare Mo(110), and the second is each member in turn"], "method": "Plane-wave PAW DFT, on periodic slabs. Learned potentials quenched any glass and proposed the poses and paths, and r²SCAN+rVV10 refined the lowest, so it gives the structures, bond lengths and charges. The other functionals' energies are single points on those structures, with hybrids only where the slab has a gap. A lower pose or path may exist, and only a few sorts of first reaction were searched. On a layer those were up to three sorts at what is left of the surface, and one attack on the inhibitor.", "known_errors": "Such calculations failed our test of whether they predict a measured selectivity. A kinetic rule, which we fixed beforehand, turned their energies into a call of growth on one surface, on the other, or with no selectivity. It was right for 22 of 50 published cases (44%), where always saying “no selectivity” is right for 25. Of the 25 selective cases it got 6 and had 3 backwards, and it called 9 of the other 25 selective. Where all the functionals agreed it was right for 19 of 38. On 24 further cases it got 11, as does that same guess. This tests the slabs, the energies and that rule together, and says nothing of any one energy's accuracy. The simpler comparisons of rates that are given here weren't tested themselves, and neither they nor the methods' agreement should be read as a forecast of whether or where a film grows. Each surface is one small, ideal patch, which is taken to stay as it is. A rate is that of the most reactive site that was found, however scarce, so a face with few such sites can seem as reactive as one with many. Steps, grain boundaries, dirt, later reactions, the precursor's decomposition in the gas and the growth of nuclei are left out, so a ratio of first steps' rates isn't a film's selectivity. This method's transition states missed our check against measurements: r²SCAN+rVV10 put 18 of 19, mostly of small molecules on silicon and metals, lower against the gas than experiments do, and was off by 0.38 eV on average (76% of their mean size, or 3.7 decades in a rate at 250 °C), and rev-vdW-DF2 by 0.30 eV (59%). A second check judged r²SCAN+rVV10's mean errors by pass marks that we fixed beforehand. Its measurements are mostly of small molecules, and its desorptions mostly of weakly bound ones, near 200 K. The 55 free-energy barriers to desorption from metals were 22% off, mostly too high, which passes, but is no better than guessing one value for all (rev-vdW-DF2 was 30% off, mostly too low, and misses). Without Au and Ag r²SCAN+rVV10's error is 32%, which would miss. The 31 on bare oxides and graphite were 18% off, which passes (rev-vdW-DF2 was 29% off, and misses). The 20 prefactors of desorption were 1.5 decades off, mostly too high, which only just passes, but is no better than guessing one value for all. The 16 free-energy barriers to a first reaction on metals were 26% off, mostly too low, which misses (rev-vdW-DF2 was 26% off, mostly too low, and misses). The 14 free-energy barriers to a layer's decomposition on metals were 51% off, mostly too high, which misses, and is no better than guessing one value for all (rev-vdW-DF2 was 50% off, and misses). The worst was four times too high, in a perfect layer that left its fragments no free site, and 3 more layers gave no value. The 10 chances that a precursor reacts at a collision were 4.2 decades off, too high in 8, which misses, and is no better than guessing one value for all (rev-vdW-DF2 was 4.0 decades off, too high in 8, and misses). About half of those references are our estimates from the dose that saturates a face, whereas the calculation is for its best site. The 12 chances that H₂ or CH₄ reacts at a collision with a metal were 1.6 decades off, too high in 12, which passes (rev-vdW-DF2 was 1.0 decades off, too high in 10, and passes). The 43 full layers' densities were 27% off, which misses. On metals the outcome was right for 42 of 43 molecules that react on heating, and 18 of 27 that leave whole, which misses. Another 5 of its slowest cases hadn't ended. No rate was checked for a precursor of Mo, Ru or Hf, on a native oxide, or for any precursor on a layer. The La₂O₃ slab isn't in its lowest form. The values here count from the slab as it was prepared, unless they say otherwise. We didn't test whether a state has taken a lower form.", "definitions": "Energies are electronic ones, in eV, with no zero-point term. A binding energy, a top and a reaction energy count from the surface and the molecule apart, and are negative where they lie lower. A reaction's top is its highest saddle, or what stands in for one, and its products may lie higher still. Its barrier is that top above the whole molecule's bound state, as it's given. No barrier was searched between that state and the gas or a path's start, so the desorption barrier is taken as the binding's size. A reaction's values are those of the site where its path was followed, and its product may lie lower at another. A table of the fastest reaction's rates takes each method's own fastest at each temperature. But on a layer each reaction's way in from the gas was followed too, and gives the top where it's the harder step. A layer's loss counts from the intact layer, with any co-reactant apart. It's that of one of the better-held molecules, so a weaker one may go sooner, and the last ones later. A method that has no value for it is given r²SCAN+rVV10's in the fates. Those and the uptakes are a freshly dosed layer's, before any co-reactant. A star marks what is bound to the surface, and ·H a molecule or ligand that has taken up a hydrogen.", "rates": {"about": "Rates are by transition-state theory, from each named method's energies on r²SCAN+rVV10's structures, with a value for each temperature. The spread is the range of the methods' logarithms. rev-vdW-DF2 and optB88-vdW are close kin, so their agreement shows little. Gases are ideal, with their translation, rigid rotation, symmetry number and spin. Calculated vibrations are r²SCAN+rVV10's harmonic ones, of the whole molecule and of the surface's light atoms that it engages. A small imaginary one counts as real, and any under 50 cm⁻¹ is raised to that. Vibrations from the clean face are r²SCAN+rVV10's harmonic ones for the same sort of state without the inhibitor, so they leave out any entropy that crowding takes. Estimated vibrations come from a rule of ours, which turns a gas's rigid motions into soft vibrations and is fitted to calculated ones, so their prefactors are only typical ones. On 919 calculated states, most of them outside that fit, it misses the free energy's thermal part by 12% on average (about 13-fold in a rate at 280 °C), and by far more with bulky ligands, so it's shifted to match a like calculated state where there is one. Every site is taken to cover 0.2 nm², to match the calculated one, to ignore its neighbours and to trap each molecule that strikes it while it's empty. Desorption follows from that by detailed balance. “At once” marks a constant over kT/h, about 10¹³ s⁻¹, where this theory fails and no spread is given. A reaction's rate is how fast an unreacted site is converted for good, if that were its only reaction. A product can fall back until its by-product leaves, or until a further step uses it up, which is assumed to take a second. Only the time that a site spends unreacted is counted, unless a reaction's note says otherwise, so a rate can exceed that step's. A reaction with no barrier, whose product lies below the bound molecule, is taken straight from the gas, with no wait as that molecule, so its rate is an upper limit. A layer's group that leaves as a molecule counts as lost only once it's in the gas. An H atom that splits off an arriving molecule on a metal is assumed not to return. The rate includes the wait for a molecule, so it can't exceed the collisions, and methods that all reach that limit may still differ on the barrier. Tunnelling, other conformers and a weakly bound molecule's free gliding are left out, so the spread isn't the whole error. These are single steps on an ideal face, and not rates of growth.", "celsius": [250, 400, 550], "pressures_Pa": {"precursor": 10, "inhibitor": 100, "co-reactant": 100}}, "surfaces": {"Mo(110)": {"is": "bare Mo(110)", "work_function_eV": {"r²SCAN+rVV10": 4.74}}, "La₂O₃": {"is": "hydroxylated hexagonal La₂O₃(0001), with 10.0 OH per nm²", "note": "The ending has many forms. This is the lowest that a search found in this cell, and an adsorbate may bring about a lower one.", "slab's_band_edges_from_the_vacuum_eV": {"r²SCAN+rVV10": {"highest_filled": -4.61, "lowest_empty": -0.85}, "HSE06-D3(BJ)": {"highest_filled": -5.22, "lowest_empty": -0.83}}}}, "precursor_on_the_clean_surfaces": {"Mo(110)": {"cell": "1.12 nm², 64 atoms before the gas, 3×3 k-points and 540 eV", "doubts": ["Some of these results are doubtful; see the notes after them."], "whole_molecule": {"held_by": "4 bonds between its Mo and the face's Mo, 4 bonds between its O and the face's Mo and 5 bonds between its Cl and the face's Mo", "shortest_distances_Å": {"its Mo to the face's Mo": 2.39, "its O to the face's Mo": 1.91, "its Cl to the face's Mo": 2.51}, "its_most_stretched_bond": "Mo–Cl, by 27%", "bader_charge_of_the_bound_molecule_e": -2.42, "binding_energy_eV": {"r²SCAN+rVV10": -5.06, "rev-vdW-DF2": -4.54, "optB88-vdW": -4.52, "spread": "0.54 eV (11%)"}, "vibrations": "calculated", "desorption": {"log10_prefactor_per_second_at_400_C": 17.6, "log10_rate_constant_per_second": {"r²SCAN+rVV10": [-30.1, -19.5, -12.7], "rev-vdW-DF2": [-25.1, -15.5, -9.5], "optB88-vdW": [-24.9, -15.4, -9.4], "spread": [5.2, 4.1, 3.3]}}}, "fastest_reaction_by_r²SCAN+rVV10_at_400_C": {"equation": "MoO₂Cl₂ → MoO₂Cl* + Cl*", "doubts": ["Some of these results are doubtful; see the notes after them."], "sort": "scission of its Mo–Cl bond", "bader_charge_of_the_gas's_atoms_at_its_end_e": -2.71, "reaction_energy_eV": {"r²SCAN+rVV10": -5.98, "rev-vdW-DF2": -5.35}, "vibrations": "calculated", "notes_on_the_results": {"doubts": ["No barrier was found on the path to its product, so its rate is an upper limit.", "Its reaction energy is that of a lower form of the product, to which no way was calculated."]}}, "other_reactions": [{"equation": "MoO₂Cl₂ → MoOCl* + O* + Cl*, in which further bonds part too", "doubts": ["Some of these results are doubtful; see the notes after them."], "r²SCAN+rVV10": {"reaction_energy_eV": -6.15}, "notes_on_the_results": {"doubts": ["Another proposed path, which might be lower, came to nothing in DFT.", "One of its bonds parts where no saddle was located, so its saddle is that of another stage.", "Bonds other than its own changed too, and the energies include that."]}}], "notes_on_the_results": {"doubts": ["The bound molecule has a bond far longer than in the gas (Mo–Cl, by 27%), so it's only loosely called whole.", "The single point of the bound molecule has a force of 0.18 eV/Å, where the run that made its structure had 0.02. That run had no spin, and the single point has moments."]}}, "La₂O₃": {"cell": "1.20 nm², 108 atoms before the gas, 1×1 k-points and 540 eV", "doubts": ["Some of these results are doubtful; see the notes after them."], "whole_molecule": {"held_by": "2 bonds between its Mo and the face's O, 1 bond between its O and the face's La, 1 bond between its Cl and the face's La, 3 hydrogen bonds between its Cl and the face's H and 1 hydrogen bond between its O and the face's H", "shortest_distances_Å": {"its Mo to the face's O": 1.86, "its O to the face's La": 2.7, "its Cl to the face's La": 3.11}, "its_most_stretched_bond": "Mo–Cl, by 19%", "bader_charge_of_the_bound_molecule_e": -0.5, "binding_energy_eV": {"r²SCAN+rVV10": -3.17, "rev-vdW-DF2": -2.77, "optB88-vdW": -2.92, "HSE06-D3(BJ)": -3.3, "ωB97M-V": -3.07, "spread": "0.53 eV (17%)"}, "vibrations": "calculated", "desorption": {"log10_prefactor_per_second_at_400_C": 18.7, "log10_rate_constant_per_second": {"r²SCAN+rVV10": [-10.6, -4.1, 0.1], "rev-vdW-DF2": [-6.8, -1.1, 2.5], "optB88-vdW": [-8.2, -2.2, 1.6], "HSE06-D3(BJ)": [-11.9, -0.8], "ωB97M-V": [-9.7, -3.3, 0.7]}}}, "fastest_reaction_by_r²SCAN+rVV10_at_400_C": {"equation": "MoO₂Cl₂ → MoO₂Cl* + Cl*", "doubts": ["Some of these results are doubtful; see the notes after them."], "sort": "scission of its Mo–Cl bond", "lengths_at_its_top_Å": {"Mo–Cl, parting": 3.02, "Mo–O, forming": 1.87, "Cl–La, forming": 2.9}, "bader_charge_of_the_gas's_atoms_at_its_end_e": -0.58, "reaction_energy_eV": {"r²SCAN+rVV10": -3.08, "rev-vdW-DF2": -2.71, "optB88-vdW": -2.87, "HSE06-D3(BJ)": -3.28, "ωB97M-V": -2.99, "spread": "0.57 eV (19%)"}, "vibrations": "calculated and estimated", "log10_prefactor_per_second_at_400_C": 13.6, "notes_on_the_results": {"doubts": ["By r²SCAN+rVV10 at 400 °C its product mostly falls back, so its rate rests on the assumed further step, and would be higher if that is quicker.", "Its product is only a shoulder just past the saddle, and no settled form of it was found.", "Its top has no imaginary vibration among the atoms that were moved, so it's very flat, or needs more of the face to move."]}}, "other_reactions": [{"equation": "O–H* + MoO₂Cl₂ → O–MoOCl₂(OH)*", "doubts": ["Some of these results are doubtful; see the notes after them."], "r²SCAN+rVV10": {"reaction_energy_eV": -2.38}, "notes_on_the_results": {"doubts": ["At 400 °C its product mostly falls back.", "Its saddle is very loose, or another motion's."]}}], "notes_on_the_results": {"doubts": ["One of the face's protons moved to, or well towards, another atom under the bound molecule. The binding includes that, and no barrier to it was searched for.", "D3's coefficients for Mo switch near these structures, by a step of about 0.12 eV for each such atom, so HSE06-D3(BJ)'s values are less sure."]}}}, "inhibitor_on_the_clean_surfaces": {"Mo(110)": {"cell": "1.12 nm², 64 atoms before the gas, 3×3 k-points and 510 eV", "whole_molecule": {"held_by": "2 bonds between its S and the face's Mo", "shortest_distances_Å": {"its S to the face's Mo": 2.42}, "bader_charge_of_the_bound_molecule_e": -0.24, "binding_energy_eV": {"r²SCAN+rVV10": -2.05, "rev-vdW-DF2": -1.85, "optB88-vdW": -1.84, "spread": "0.21 eV (10%)"}, "vibrations": "calculated", "desorption": {"log10_prefactor_per_second_at_400_C": 17.8, "log10_rate_constant_per_second": {"r²SCAN+rVV10": [-0.9, 3.3, 5.9], "rev-vdW-DF2": [1.0, 7.1], "optB88-vdW": [1.1, 4.9, 7.2]}}}, "fastest_reaction_by_r²SCAN+rVV10_at_400_C": {"equation": "BuSH → C₄H₉S* + H*", "sort": "a reaction in which its S–H bond parts", "lengths_at_its_top_Å": {"S–H, parting": 1.41}, "bader_charge_of_the_gas's_atoms_at_its_end_e": -1.1, "reaction_energy_eV": {"r²SCAN+rVV10": -3.77, "rev-vdW-DF2": -3.44}, "vibrations": "calculated and estimated", "log10_prefactor_per_second_at_400_C": 12.4}, "other_reactions": [{"equation": "BuSH → SBu* + H*, by S–H scission", "r²SCAN+rVV10": {"reaction_energy_eV": -3.78}}, {"equation": "BuSH → C₄H₉S* + H*, by C–H scission", "r²SCAN+rVV10": {"reaction_energy_eV": -2.39}}]}, "La₂O₃": {"cell": "1.20 nm², 108 atoms before the gas, 1×1 k-points and 540 eV", "doubts": ["Some of these results are doubtful; see the notes after them."], "whole_molecule": {"held_by": "1 hydrogen bond between its H and the face's O and 1 hydrogen bond between its S and the face's H", "shortest_distances_Å": {"its H to the face's O": 1.67, "its S to the face's H": 2.34}, "its_most_stretched_bond": "S–H, by 5%", "bader_charge_of_the_bound_molecule_e": -0.06, "binding_energy_eV": {"r²SCAN+rVV10": -0.82, "rev-vdW-DF2": -0.68, "optB88-vdW": -0.86, "HSE06-D3(BJ)": -0.98, "ωB97M-V": -0.74, "spread": "0.30 eV (37%)"}, "vibrations": "calculated", "desorption": {"log10_prefactor_per_second_at_400_C": 17.4, "log10_rate_constant_per_second": {"r²SCAN+rVV10": [10.5, 12.0, 13.0], "rev-vdW-DF2": [11.7, 13.0, "at once"], "optB88-vdW": [10.1, 11.7, 12.7], "HSE06-D3(BJ)": [8.9, 10.8, 12.0], "ωB97M-V": [11.2, 12.6, "at once"], "spread": [2.8, 2.2, null]}}}, "fastest_reaction_by_r²SCAN+rVV10_at_400_C": {"equation": "OH* + BuSH → SBu* + H₂O", "doubts": ["Some of these results are doubtful; see the notes after them."], "sort": "condensation of its S–H with the face's O–H group", "desorption_barrier_of_the_by_product_eV": {"r²SCAN+rVV10": 0.81, "rev-vdW-DF2": 0.73, "optB88-vdW": 0.79, "HSE06-D3(BJ)": 0.71, "ωB97M-V": 0.71, "spread": "0.10 eV (12%)"}, "vibrations": "calculated", "notes_on_the_results": {"doubts": ["No barrier was found on the path to its product, so its rate is an upper limit."]}}, "other_reactions": [{"equation": "BuSH → SBu* + H*, by S–H scission", "r²SCAN+rVV10": {"reaction_energy_eV": -1.28}, "notes_on_the_results": {"doubts": ["No barrier was found.", "At 400 °C its product mostly falls back."]}}], "notes_on_the_results": {"doubts": ["The face has rearranged under the bound molecule, in that 1 of its La–O bonds parted. The binding includes that, and no barrier to it was searched for."]}}}, "inhibitor_layers": {"Mo(110)": {"form": "a layer of C₄H₉S from BuSH, held by S–Mo bonds (BuSH → C₄H₉S* + ½ H₂)", "molecules_in_the_cell": 9, "molecules_per_nm2": 5.9, "height_Å": 7.8, "bonds_to_the_face": {"S–Mo": {"for_each_molecule": 3.0, "mean_Å": 2.52}}, "share_of_the_face_hidden_from_above": 1.0, "widest_opening_from_above_Å": 0.0, "widest_opening_with_one_missing_Å": 0.5, "energy_of_adding_the_first_eV": {"r²SCAN+rVV10": -3.02, "rev-vdW-DF2": -2.81, "optB88-vdW": -2.8, "spread": "0.22 eV (7%)"}, "loss_by_heat": {"equation": "C₄H₉S* → C₄H₉* + S*", "doubts": ["Some of these results are doubtful; see the notes after them."], "reaction_energy_eV": {"r²SCAN+rVV10": -0.21, "rev-vdW-DF2": -0.24, "optB88-vdW": -0.14, "spread": "0.10 eV (48%)"}, "vibrations": "calculated and estimated", "notes_on_the_results": {"doubts": ["By r²SCAN+rVV10 at 400 °C its product mostly falls back, so its rate of crossing is an upper limit on its decomposing by this path.", "In C₄H₉S* → C₄H₉* + S* nothing was followed to the gas. Its products were reached by no joined path, and may still lie far above their lowest places. So the molecule may decompose nearly as fast as it crosses that top.", "Its reaction energy is that of a lower form of the product, to which no way was calculated.", "The layer is crowded, in that its weakest molecule gains 0.7 eV less than a lone one in r²SCAN+rVV10. Any one molecule's loss can relieve that, so a fast loss may only thin the layer."]}}, "loss_by_H₂": {"equation": "C₄H₉S* + H₂ → BuSH + H*", "doubts": ["Some of these results are doubtful; see the notes after them."], "reaction_energy_with_the_by_product_in_the_gas_eV": {"r²SCAN+rVV10": 1.88, "rev-vdW-DF2": 1.78, "optB88-vdW": 2.0, "spread": "0.22 eV (12%)"}, "vibrations": "calculated", "log10_rate_per_molecule_per_second": {"r²SCAN+rVV10": [-10.2, -4.6, -2.1], "rev-vdW-DF2": [-7.8, -3.8, -1.6], "optB88-vdW": [-9.7, -5.4, -2.9], "spread": [2.4, 1.6, 1.3]}, "notes_on_the_results": {"doubts": ["Its saddle is that of one stage of the reaction, and wasn't joined to the reactants and the product, so a higher one may lie on the way.", "The saddle relaxes back to a split H₂, whose energy is known only in r²SCAN+rVV10. The other methods' rates shift that by their median difference in 35 like losses on this face.", "This is of H₂'s binding. No bound state of the whole molecule was found.", "The layer is crowded, in that its weakest molecule gains 0.7 eV less than a lone one in r²SCAN+rVV10. Any one molecule's loss can relieve that, so a fast loss may only thin the layer."]}}}, "La₂O₃": {"form": "a layer of C₄H₉S from BuSH, held by S–La bonds, in place of some of the face's OH (BuSH + OH* → C₄H₉S* + H₂O)", "molecules_in_the_cell": 7, "molecules_per_nm2": 5.8, "height_Å": 6.4, "bonds_to_the_face": {"S–La": {"for_each_molecule": 3.0, "mean_Å": 3.07}}, "share_of_the_face_hidden_from_above": 0.98, "widest_opening_from_above_Å": 0.8, "widest_opening_with_one_missing_Å": 2.3, "face's_protons_left_in_the_cell": {"O–H": 5}, "energy_of_adding_the_first_eV": {"r²SCAN+rVV10": -0.5, "rev-vdW-DF2": -0.37, "optB88-vdW": -0.43, "HSE06-D3(BJ)": -0.83, "ωB97M-V": -0.54, "spread": "0.46 eV (92%)"}, "loss_by_heat": {"equation": "C₄H₉S* + H* → BuSH", "doubts": ["Some of these results are doubtful; see the notes after them."], "reaction_energy_with_the_by_product_in_the_gas_eV": {"r²SCAN+rVV10": 1.58, "rev-vdW-DF2": 1.28, "optB88-vdW": 1.51, "HSE06-D3(BJ)": 1.79, "ωB97M-V": 1.87, "spread": "0.59 eV (37%)"}, "vibrations": "calculated", "notes_on_the_results": {"doubts": ["The layer is crowded, in that its weakest molecule gains 0.5 eV less than a lone one in r²SCAN+rVV10. Any one molecule's loss can relieve that, so a fast loss may only thin the layer."]}}}}, "precursor_on_a_full_layer": {"La₂O₃": {"note": "These take the layer as given, though r²SCAN+rVV10 doesn't show it to stay at 250 or 400 or 550 °C.", "cell": "1.20 nm², with 192 atoms in the slab and its layer, 1×1 k-points and a cutoff of 540 eV", "not_searched": ["The clean face's reaction O–H* + MoO₂Cl₂ → O–MoOCl₂(OH)* wasn't searched here."], "whole_molecule": {"held_by": "no bond or hydrogen bond, going by distances", "shortest_distances_Å": {"its Mo to an inhibitor's C": 3.64}, "height_of_its_Mo_above_the_undisturbed_layer's_highest_heavy_atom_Å": 2.6, "bader_charge_of_the_bound_molecule_e": -0.01, "binding_energy_eV": {"r²SCAN+rVV10": -0.32, "rev-vdW-DF2": -0.24, "optB88-vdW": -0.38, "HSE06-D3(BJ)": -0.35, "spread": "0.14 eV (44%)"}, "vibrations": "estimated", "desorption": {"log10_rate_constant_per_second": {"r²SCAN+rVV10": ["at once", "at once", "at once"], "rev-vdW-DF2": ["at once", "at once", "at once"], "optB88-vdW": ["at once", "at once", "at once"], "HSE06-D3(BJ)": ["at once", "at once", "at once"]}}}}}, "precursor_on_a_layer_with_one_molecule_missing": {"Mo(110)": {"note": "These take the layer as given, though r²SCAN+rVV10 doesn't show it to stay at 250 or 400 or 550 °C.", "cell": "1.54 nm², with 200 atoms in the slab and its layer, 2×2 k-points and a cutoff of 540 eV", "doubts": ["Some of these results are doubtful; see the notes after them."], "not_searched": ["The products of scission of its Mo–Cl bond didn't keep their bonds as DFT relaxed them."], "whole_molecule": {"held_by": "the charge that it has traded with the surface, with no bond or hydrogen bond, going by distances", "shortest_distances_Å": {"its Mo to an inhibitor's H": 3.21}, "height_of_its_Mo_above_the_undisturbed_layer's_highest_heavy_atom_Å": 1.0, "bader_charge_of_the_bound_molecule_e": -0.6, "binding_energy_eV": {"r²SCAN+rVV10": -1.08, "rev-vdW-DF2": -0.75, "optB88-vdW": -0.92, "spread": "0.33 eV (31%)"}, "vibrations": "estimated", "desorption": {"log10_prefactor_per_second_at_400_C": 16.4, "log10_rate_constant_per_second": {"r²SCAN+rVV10": [7.4, 9.4, 10.7], "rev-vdW-DF2": [10.6, 11.9, 12.7], "optB88-vdW": [8.9, 10.6, 11.6], "spread": [3.2, 2.5, 2.0]}}}, "notes_on_the_results": {"doubts": ["The whole precursor binds more strongly once it has entered between the inhibitors, which is listed as a reaction.", "The bound precursor is partly or wholly an ion, with no bond to the face or the layer. Such ions repel, so this binding holds only for about one to a cell, and doesn't show that they would fill the sites. No hybrid checked that transfer of charge, which semilocal functionals tend to overstate."]}}, "La₂O₃": {"note": "These take the layer as given, though r²SCAN+rVV10 doesn't show it to stay at 250 or 400 or 550 °C.", "cell": "1.20 nm², with 180 atoms in the slab and its layer, 1×1 k-points and a cutoff of 540 eV", "not_searched": ["The clean face's reaction O–H* + MoO₂Cl₂ → O–MoOCl₂(OH)* wasn't searched here."], "whole_molecule": {"held_by": "no bond or hydrogen bond, going by distances", "shortest_distances_Å": {"its O to an inhibitor's H": 2.47}, "height_of_its_Mo_above_the_undisturbed_layer's_highest_heavy_atom_Å": 0.7, "bader_charge_of_the_bound_molecule_e": -0.01, "binding_energy_eV": {"r²SCAN+rVV10": -0.52, "rev-vdW-DF2": -0.49, "optB88-vdW": -0.71, "HSE06-D3(BJ)": -0.65, "spread": "0.22 eV (42%)"}, "vibrations": "estimated", "desorption": {"log10_rate_constant_per_second": {"r²SCAN+rVV10": [12.8, "at once", "at once"], "rev-vdW-DF2": ["at once", "at once", "at once"], "optB88-vdW": [11.0, 12.2, 13.0], "HSE06-D3(BJ)": [11.5, 12.6, "at once"]}}}}}, "comparison": {"about": "These are calculated steps on ideal slabs, and no forecast of whether or where a film grows, even where the methods agree. A rule that we built on such steps called 22 of 50 published cases of selective deposition rightly (44%), where always saying “no selectivity” gets 25. What follows comes from the same states as the rates above. The precursor's uptake is how often an empty site gains it for at least a second. Where the bound molecule stays that long, every collision is assumed to count, less any that a calculated saddle before that state turns back. Otherwise it's the collisions times the chance of its likeliest reaction that leaves its central atom there. It has a range where a product can fall back or carry that atom off, or where the whole molecule, if it ignored its neighbours, would fill most sites but leaves within a second, as the further step that uses that state up takes a second or no time. Where r²SCAN+rVV10 has a by-product leave within that second, its calculated exit is the further step, and gives no range. By our own criterion the inhibitor stays where a lone molecule takes the layer's form within 100 s at 100 Pa, and then can't return to the gas within a second. A form that loses an H to a metal, or an acidic one to a bare metallic nitride's N or a metal's adsorbed O (whose hop to the metal is assumed), stays instead unless it's over 0.2 eV uphill in free energy, with that H adsorbed or gone as H₂ at 0.1 Pa, and always where we lack the H's energy. The layer is then taken to be complete, unless heat removes one of its molecules, or takes one over the top of a scission on a metal (other than a β hydrogen's), within a second, which may only thin it, and the precursor then has no rate. Nor has it where a form that wouldn't last crosses such a top, or loses one of two fragments other than H, sooner than it returns to the gas. Otherwise, where no form stays the surface is taken to be clean, though a few molecules may still break there, and where only another form does, whose layer wasn't calculated, the precursor has no rate. A layer is full by our own cut-off on what a further molecule gains, and a missing molecule's site is as it was before the inhibitor came. Further bonds, cross-links and reactions of a molecule's leftover ligands are left out, and only a few sorts of loss were searched. A form that has given off a by-product is assumed not to return, though on a hydroxylated oxide it might, by taking a neighbouring OH's proton.", "the_inhibitor's_fate": {"Mo(110)": {"r²SCAN+rVV10": ["thins or decomposes", "thins or decomposes", "thins or decomposes"], "rev-vdW-DF2": ["thins or decomposes", "thins or decomposes", "thins or decomposes"], "optB88-vdW": ["thins or decomposes", "thins or decomposes", "thins or decomposes"]}, "La₂O₃": {"r²SCAN+rVV10": ["thins or decomposes", "thins or decomposes", "thins or decomposes"], "rev-vdW-DF2": ["thins or decomposes", "thins or decomposes", "thins or decomposes"], "optB88-vdW": ["thins or decomposes", "thins or decomposes", "thins or decomposes"], "HSE06-D3(BJ)": ["thins or decomposes", "thins or decomposes", "thins or decomposes"], "ωB97M-V": ["thins or decomposes", "thins or decomposes", "thins or decomposes"]}}, "log10_of_the_precursor's_uptake_on_Mo(110)_over_that_on_La₂O₃": {"without the inhibitor": {"r²SCAN+rVV10": [0.0, 0.0, 0.5], "rev-vdW-DF2": [0.0, 0.0, "0.0 to 2.6"], "optB88-vdW": [0.0, 0.0, "0.0 to 1.6"], "spread": [0.0, 0.0, 2.1]}}, "at_400_C": {"without the inhibitor": "By r²SCAN+rVV10, on Mo(110) the precursor binds by 5.1 eV and stays, and is assumed to be taken up at every collision, which is an upper limit, as any barrier on its way in is left out. On Mo(110) its bound state already has a bond far longer than in the gas, and so is partly reacted. On La₂O₃ the precursor binds by 3.2 eV and stays, and is assumed to be taken up at every collision, which is an upper limit, as any barrier on its way in is left out. Its calculated uptake is within tenfold on the two by all 3 methods. It's over 1 s⁻¹ on both by all 3 methods."}}}